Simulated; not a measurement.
{"material": "R3m GeTe(11-20) on R-3c InF₃(10-14)", "family": "junctions of semiconductors and insulators", "design": {"substrate": "InF3", "film": "GeTe", "fit": 1}, "method": "One abrupt interface between two stoichiometric slabs in vacuum, at 0 K, with the film strained to the substrate. Indices are on the axes of each space group's standard setting. Each crystal was relaxed beforehand in r²SCAN+rVV10 in VASP. The learned potential PET-MAD ranked its faces and endings, and with D3 chose the arrangement, and but for magnetic metals and some other magnets set the film's thinning and inner displacements and each slab's far face, which DFT holds as they are. r²SCAN+rVV10 in our DFT code (PAW, 480 eV, dipole correction) relaxed up to 6 Å on each side of the interface, and the same atoms of each slab alone, for up to three pairs of endings. The values are those of the pair with the highest work of separation less the cost of its two cuts, which is the potential's less what the bare slabs gain in DFT. That pair's bare substrate is then looked up in a table, made once beforehand, of the slabs that this library's calculations relaxed for the same cut of that face. The lowest in the same cell and on the same k-mesh is taken, unless one on another mesh, or in a smaller cell that tiles this one, is clearly lower. Any with more paired anions is passed over. The table's slab is run as it stands, in this cell and on this k-mesh, and here it's 0.10 J/m² lower than the search's own. So the work of separation, the substrate's bare levels and the dipole are that slab's. The bare film is the search's own, and may not be its lowest. The field that carries the joined cell's band edges to the interface is still fitted with the search's own slab. Band edges are those of the unstrained bulk crystals in HSE06, plus any spin–orbit shift, lined up by the atoms' potentials in each slab's middle, and followed to the interface along any field there. The spin–orbit shifts of GeTe are HSE06's own, on that build. They're how far the whole zone's edges move, against the mean potential, when the coupling is turned on. The spin–orbit shifts of InF₃ are from r²SCAN in VASP.", "check_against_measurements": {"summary": "The valence offsets were compared with published measurements on 103 pairs, whatever face was measured, and the conduction offsets on 40, many of them derived from measured gaps. They were 0.91 and 0.93 eV off (root mean square). Half of the valence offsets were within 0.38 eV, but 19 missed by over 1 eV, and the worst by 3.9 eV. Sorted afterwards, those with a face that is said to be made neutral by a partly filled plane, or with a warning of a field, did no better than predicting no change, and those with a gap of over 6 eV were about 1.2 eV off. The work and the dipole are unchecked. About a fifth of the library was added after this comparison: most of its magnets, ordered alloys and semimetals, every crystal of over 24 atoms, and those with Pr, Nd or a noble gas.", "properties": {"valence offset": {"bar": "missed, with a mean error in a change of 0.92 eV, against a bar of 0.35 and 1.76 for predicting no change", "least_change_taken_as_resolved": "0.95 eV"}, "conduction offset": {"bar": "missed, with a mean error in a change of 0.70 eV, against a bar of 0.35 and 1.42 for predicting no change", "least_change_taken_as_resolved": "0.95 eV"}}}, "known_limit": "Our DFT code often warns that a k-mesh, which is shifted off Γ, lacks the crystal's symmetry. For 107 bulk crystals with that warning, the HSE06 gaps were within 0.1 eV of VASP's. Its effect on the slabs is untested.", "warnings": ["Nothing tests how far the two crystals would react in time, or whether this interface could be grown. Other faces, endings or oxygen contents can give very different values."], "caution": "Some of these results are doubtful; see the notes after them.", "substrate": {"formula": "InF3", "space_group": "R-3c", "lattice_lengths_A": [5.083, 5.083, 14.821], "face": "(10-14)", "cells_in_the_ending": 1, "outer_planes_before_relaxing": "F₂, In₂F₂ at 1.0 Å, F₂ at 1.9 Å, F₂ at 2.8 Å", "on_the_relaxed_bare_face": "each element's outermost atom lies at a depth of 0.0 Å for F and 1.6 Å for In", "hse06_gap_eV": 6.44, "r2scan_rvv10_gap_without_spin_orbit_coupling_eV": 5.04, "spin_orbit_coupling_included": true, "bare_ionisation_energy_eV": 11.2, "bare_electron_affinity_eV": 4.77}, "film": {"formula": "GeTe", "space_group": "R3m", "lattice_lengths_A": [4.177, 4.177, 10.751], "face": "(11-20)", "cells_in_the_ending": 1, "outer_planes_before_relaxing": "GeTe, GeTe at 2.1 Å", "on_the_relaxed_bare_face": "each element's outermost atom lies at a depth of 0.0 Å for Te and 0.2 Å for Ge", "note": "The lattice lengths are the unstrained crystal's, and the bare levels the strained film's.", "hse06_gap_eV": 0.6, "r2scan_rvv10_gap_without_spin_orbit_coupling_eV": 0.55, "spin_orbit_coupling_included": true, "bare_ionisation_energy_eV": 4.68, "bare_electron_affinity_eV": 4.08}, "fit": "3 cells of GeTe(11-20) on 2 of InF₃(10-14), with [1-102] along [20-2-1], in 78.0 Å² and 178 atoms; the film is strained by +2.2% and −1.9% in the plane and +0.6% along its normal", "values": {"valence_offset_eV": 5.82, "conduction_offset_eV": -0.02, "work_of_separation_J_per_m2": 0.65, "shortest_distance_across_A": 1.87, "interface_dipole_eV": -0.7, "alignment": "between types I and II, as the two conduction edges are nearly level"}, "standard_errors": {}, "definitions": {"valence_offset_eV": "The film's valence edge less the substrate's.", "conduction_offset_eV": "The film's conduction edge less the substrate's.", "work_of_separation_J_per_m2": "The energy to part the interface into two relaxed slabs, with the film still strained.", "shortest_distance_across_A": "The shortest distance between an atom of the substrate and one of the film.", "interface_dipole_eV": "How far joining raises the film's levels against the substrate's, from where a common vacuum level puts them."}, "search": ["the learned potential PET-MAD, with D3's dispersion, relaxed 32 placings, and has a work of separation of 0.85 J/m² for this one, against its own bare slabs", "InF₃ ends, before relaxing and in one cell of its face, in F₂, In₂F₂ at 1.0 Å, F₂ at 1.9 Å, F₂ at 2.8 Å", "GeTe ends, before relaxing and in one cell of its face, in GeTe, GeTe at 2.1 Å"], "other_endings": [], "bonding": "shortest distance across 1.87 Å (Ge–F, the film's atom first); contacts within 1.17 times their covalent radii and 0.7 Å of both atoms' shortest: Ge–F 3.8 per nm² at 1.87–2.01 Å, Te–In 2.6 per nm² at 2.79 Å", "structure": {"cell_A": [[0.0, 7.672, 0.0], [-10.165, 0.0, 0.0], [0.0, 0.0, 56.0]], "symbols": "F F In In F F F F F F In In F F F F F F In In F F F F F F In In F F F F F F In In F F F F F F In In F F F F F F In In F F F F F F In In F F F F F F In In F F F F F F In In F F F F F F In In F F F F F F In In F F F F F F In In F F F F F F In In F F F F Ge Te Ge Te Ge Te Ge Te Ge Te Ge Te Ge Te Ge Te Ge Te Ge Te Ge Te Ge Te Ge Te Ge Te Ge Te Ge Te Ge Te Ge Te Ge Te Ge Te Ge Te Ge Te Ge Te Ge Te Ge Te Ge Te Ge Te Ge Te Ge Te Ge Te Ge Te Ge Te Ge Te", "substrate_atoms": 112, "positions_from_the_learned_potential_A": [[-3.97, 3.41, 6.83], [-1.13, 7.29, 6.87], [-5.15, 6.64, 8.35], [-5.02, 2.79, 8.34], [-4.26, 0.86, 8.47], [-0.81, 4.7, 8.44], [-1.64, 2.08, 9.26], [-3.43, 5.92, 9.26], [-0.92, 6.97, 10.21], [-4.15, 3.14, 10.19], [-2.52, 2.33, 11.16], [-2.57, 6.17, 11.16], [-1.75, 4.26, 11.18], [-3.33, 0.43, 11.19], [-4.25, 5.42, 12.11], [-0.84, 1.59, 12.11], [-3.41, 2.64, 13.02], [-1.67, 6.48, 13.02], [-5.08, 5.71, 13.99], [-5.08, 1.87, 13.99], [-4.28, 7.63, 13.99], [-0.81, 3.79, 13.99], [-1.67, 1.11, 14.96], [-3.41, 4.94, 14.96], [-0.87, 6.01, 15.85], [-4.21, 2.17, 15.85], [-2.54, 1.4, 16.82], [-2.54, 5.24, 16.82], [-1.74, 3.32, 16.82], [-3.35, 7.16, 16.82], [-4.21, 4.47, 17.79], [-0.87, 0.64, 17.79], [-3.41, 1.7, 18.69], [-1.67, 5.54, 18.69], [-5.08, 4.77, 19.66], [-5.08, 0.94, 19.66], [-4.28, 6.69, 19.66], [-0.81, 2.85, 19.66], [-1.67, 0.17, 20.63], [-3.41, 4.0, 20.63], [-0.81, 5.01, 21.58], [-4.34, 1.24, 21.6], [-2.65, 0.44, 22.41], [-2.51, 4.27, 22.46], [-1.76, 2.32, 22.58], [-3.36, 6.17, 22.48], [-4.07, 3.34, 23.53], [-0.91, 7.39, 23.31], [-3.26, 0.6, 24.45], [-1.66, 4.75, 24.33], [-5.05, 3.7, 25.29], [-4.99, 7.51, 25.4], [-4.18, 5.59, 25.17], [-0.73, 2.31, 25.34], [-0.88, 0.12, 26.86], [-3.58, 2.88, 26.55], [-9.05, 3.41, 6.83], [-6.21, 7.29, 6.87], [-0.06, 6.64, 8.35], [-10.1, 2.79, 8.34], [-9.34, 0.86, 8.47], [-5.89, 4.7, 8.44], [-6.72, 2.08, 9.26], [-8.52, 5.92, 9.26], [-6.01, 6.97, 10.21], [-9.23, 3.14, 10.19], [-7.6, 2.33, 11.16], [-7.65, 6.17, 11.16], [-6.83, 4.26, 11.18], [-8.42, 0.43, 11.19], [-9.33, 5.42, 12.11], [-5.92, 1.59, 12.11], [-8.49, 2.64, 13.02], [-6.76, 6.48, 13.02], [-10.17, 5.71, 13.99], [-10.17, 1.87, 13.99], [-9.36, 7.63, 13.99], [-5.89, 3.79, 13.99], [-6.76, 1.11, 14.96], [-8.49, 4.94, 14.96], [-5.95, 6.01, 15.85], [-9.3, 2.17, 15.85], [-7.62, 1.4, 16.82], [-7.62, 5.24, 16.82], [-6.82, 3.32, 16.82], [-8.43, 7.16, 16.82], [-9.3, 4.47, 17.79], [-5.95, 0.64, 17.79], [-8.49, 1.7, 18.69], [-6.76, 5.54, 18.69], [-10.17, 4.77, 19.66], [-10.17, 0.94, 19.66], [-9.36, 6.69, 19.66], [-5.89, 2.85, 19.66], [-6.76, 0.17, 20.63], [-8.49, 4.0, 20.63], [-5.92, 5.08, 21.55], [-9.29, 1.22, 21.57], [-7.56, 0.5, 22.47], [-7.63, 4.34, 22.45], [-6.82, 2.43, 22.54], [-8.38, 6.28, 22.61], [-9.2, 3.74, 23.71], [-5.95, 7.4, 23.58], [-8.43, 1.0, 24.35], [-6.65, 4.57, 24.3], [-10.14, 4.28, 25.46], [-0.1, 0.42, 25.0], [-9.45, 6.24, 25.29], [-5.82, 1.77, 25.43], [-6.87, 6.53, 26.32], [-8.22, 4.33, 26.58], [-9.35, 7.02, 48.93], [-1.04, 4.15, 49.17], [-9.46, 3.11, 47.27], [-7.8, 5.45, 47.11], [-9.47, 7.16, 44.78], [-1.05, 4.21, 44.84], [-9.55, 3.29, 42.78], [-7.84, 5.49, 42.78], [-9.55, 7.12, 40.68], [-1.06, 4.22, 40.68], [-9.55, 3.29, 38.58], [-7.84, 5.49, 38.58], [-9.55, 7.12, 36.48], [-1.06, 4.22, 36.48], [-9.55, 3.29, 34.38], [-7.84, 5.49, 34.38], [-9.5, 7.19, 32.35], [-1.09, 4.29, 32.3], [-9.34, 3.14, 29.87], [-7.63, 5.41, 29.81], [-9.57, 7.08, 28.3], [-1.01, 4.36, 28.09], [-2.57, 1.9, 48.93], [-4.43, 6.7, 49.17], [-2.69, 5.67, 47.27], [-1.03, 0.34, 47.11], [-2.7, 2.05, 44.78], [-4.43, 6.76, 44.84], [-2.77, 5.84, 42.78], [-1.06, 0.38, 42.78], [-2.77, 2.01, 40.68], [-4.45, 6.77, 40.68], [-2.77, 5.84, 38.58], [-1.06, 0.38, 38.58], [-2.77, 2.01, 36.48], [-4.45, 6.77, 36.48], [-2.77, 5.84, 34.38], [-1.06, 0.38, 34.38], [-2.79, 2.12, 32.22], [-4.42, 6.79, 32.29], [-2.67, 5.83, 30.2], [-1.0, 0.41, 30.26], [-2.65, 2.07, 28.11], [-4.35, 7.03, 28.13], [-5.96, 4.46, 48.93], [-7.82, 1.59, 49.17], [-6.08, 0.55, 47.27], [-4.42, 2.89, 47.11], [-6.08, 4.6, 44.78], [-7.82, 1.65, 44.84], [-6.16, 0.73, 42.78], [-4.45, 2.94, 42.78], [-6.16, 4.57, 40.68], [-7.84, 1.66, 40.68], [-6.16, 0.73, 38.58], [-4.45, 2.94, 38.58], [-6.16, 4.57, 36.48], [-7.84, 1.66, 36.48], [-6.16, 0.73, 34.38], [-4.45, 2.94, 34.38], [-6.09, 4.58, 32.22], [-7.85, 1.72, 32.37], [-6.08, 0.7, 29.95], [-4.4, 3.01, 30.07], [-6.58, 4.96, 27.3], [-7.88, 1.61, 28.07]], "relaxed_positions_A": [[-3.97, 3.41, 6.83], [-1.13, 7.29, 6.87], [-5.15, 6.64, 8.35], [-5.02, 2.79, 8.34], [-4.26, 0.86, 8.47], [-0.81, 4.7, 8.44], [-1.64, 2.08, 9.26], [-3.43, 5.92, 9.26], [-0.92, 6.97, 10.21], [-4.15, 3.14, 10.19], [-2.52, 2.33, 11.16], [-2.57, 6.17, 11.16], [-1.75, 4.26, 11.18], [-3.33, 0.43, 11.19], [-4.25, 5.42, 12.11], [-0.84, 1.59, 12.11], [-3.41, 2.64, 13.02], [-1.67, 6.48, 13.02], [-5.08, 5.71, 13.99], [-5.08, 1.87, 13.99], [-4.28, 7.63, 13.99], [-0.81, 3.79, 13.99], [-1.67, 1.11, 14.96], [-3.41, 4.94, 14.96], [-0.87, 6.01, 15.85], [-4.21, 2.17, 15.85], [-2.54, 1.4, 16.82], [-2.54, 5.24, 16.82], [-1.74, 3.32, 16.82], [-3.35, 7.16, 16.82], [-4.21, 4.47, 17.79], [-0.87, 0.64, 17.79], [-3.41, 1.7, 18.69], [-1.67, 5.54, 18.69], [-5.08, 4.77, 19.66], [-5.08, 0.94, 19.66], [-4.28, 6.69, 19.66], [-0.81, 2.85, 19.66], [-1.67, 0.17, 20.63], [-3.41, 4.0, 20.63], [-0.85, 5.02, 21.53], [-4.29, 1.24, 21.54], [-2.62, 0.47, 22.45], [-2.54, 4.3, 22.52], [-1.76, 2.37, 22.46], [-3.35, 6.21, 22.4], [-4.08, 3.37, 23.56], [-0.87, 7.48, 23.34], [-3.31, 0.64, 24.41], [-1.61, 4.77, 24.32], [-5.06, 3.74, 25.36], [-5.0, 7.55, 25.43], [-4.19, 5.62, 25.07], [-0.71, 2.29, 25.28], [-1.16, -0.02, 26.76], [-3.59, 2.8, 26.52], [-9.05, 3.41, 6.83], [-6.21, 7.29, 6.87], [-0.06, 6.64, 8.35], [-10.1, 2.79, 8.34], [-9.34, 0.86, 8.47], [-5.89, 4.7, 8.44], [-6.72, 2.08, 9.26], [-8.52, 5.92, 9.26], [-6.01, 6.97, 10.21], [-9.23, 3.14, 10.19], [-7.6, 2.33, 11.16], [-7.65, 6.17, 11.16], [-6.83, 4.26, 11.18], [-8.42, 0.43, 11.19], [-9.33, 5.42, 12.11], [-5.92, 1.59, 12.11], [-8.49, 2.64, 13.02], [-6.76, 6.48, 13.02], [-10.17, 5.71, 13.99], [-10.17, 1.87, 13.99], [-9.36, 7.63, 13.99], [-5.89, 3.79, 13.99], [-6.76, 1.11, 14.96], [-8.49, 4.94, 14.96], [-5.95, 6.01, 15.85], [-9.3, 2.17, 15.85], [-7.62, 1.4, 16.82], [-7.62, 5.24, 16.82], [-6.82, 3.32, 16.82], [-8.43, 7.16, 16.82], [-9.3, 4.47, 17.79], [-5.95, 0.64, 17.79], [-8.49, 1.7, 18.69], [-6.76, 5.54, 18.69], [-10.17, 4.77, 19.66], [-10.17, 0.94, 19.66], [-9.36, 6.69, 19.66], [-5.89, 2.85, 19.66], [-6.76, 0.17, 20.63], [-8.49, 4.0, 20.63], [-5.96, 5.07, 21.51], [-9.25, 1.23, 21.51], [-7.56, 0.49, 22.5], [-7.64, 4.33, 22.49], [-6.82, 2.42, 22.45], [-8.38, 6.27, 22.49], [-9.2, 3.74, 23.71], [-5.94, 7.4, 23.57], [-8.45, 0.98, 24.33], [-6.63, 4.57, 24.26], [-10.11, 4.25, 25.53], [-0.07, 0.37, 25.13], [-9.41, 6.18, 25.18], [-5.85, 1.81, 25.33], [-6.89, 6.53, 26.25], [-8.17, 4.32, 26.57], [-9.31, 7.09, 48.9], [-1.0, 4.22, 49.13], [-9.43, 3.18, 47.24], [-7.77, 5.52, 47.07], [-9.44, 7.23, 44.74], [-1.01, 4.28, 44.8], [-9.51, 3.36, 42.74], [-7.8, 5.57, 42.75], [-9.51, 7.2, 40.64], [-1.02, 4.29, 40.65], [-9.51, 3.36, 38.54], [-7.8, 5.57, 38.55], [-9.51, 7.2, 36.44], [-1.02, 4.29, 36.45], [-9.51, 3.36, 34.34], [-7.8, 5.57, 34.35], [-9.46, 7.23, 32.37], [-1.04, 4.31, 32.21], [-9.36, 3.12, 29.82], [-7.63, 5.39, 29.8], [-9.53, 6.98, 28.37], [-1.06, 4.3, 28.09], [-2.54, 1.98, 48.9], [-4.39, 6.78, 49.13], [-2.65, 5.74, 47.24], [-0.99, 0.41, 47.07], [-2.66, 2.12, 44.74], [-4.4, 6.84, 44.8], [-2.74, 5.92, 42.74], [-1.02, 0.45, 42.75], [-2.74, 2.08, 40.64], [-4.41, 6.84, 40.65], [-2.74, 5.92, 38.54], [-1.02, 0.45, 38.55], [-2.74, 2.08, 36.44], [-4.41, 6.84, 36.45], [-2.74, 5.92, 34.34], [-1.02, 0.45, 34.35], [-2.77, 2.16, 32.18], [-4.43, 6.83, 32.27], [-2.64, 5.84, 30.29], [-0.98, 0.39, 30.28], [-2.68, 1.98, 28.11], [-4.36, 7.01, 28.09], [-5.92, 4.53, 48.9], [-7.78, 1.66, 49.13], [-6.04, 0.62, 47.24], [-4.38, 2.97, 47.07], [-6.05, 4.68, 44.74], [-7.78, 1.72, 44.8], [-6.12, 0.8, 42.74], [-4.41, 3.01, 42.75], [-6.12, 4.64, 40.64], [-7.8, 1.73, 40.65], [-6.12, 0.8, 38.54], [-4.41, 3.01, 38.55], [-6.12, 4.64, 36.44], [-7.8, 1.73, 36.45], [-6.12, 0.8, 34.34], [-4.41, 3.01, 34.35], [-6.04, 4.58, 32.33], [-7.81, 1.74, 32.31], [-6.08, 0.7, 29.92], [-4.42, 3.0, 30.04], [-6.53, 5.04, 27.31], [-7.94, 1.54, 28.01]], "largest_force_eV_per_A": 0.048}, "notes_on_the_results": {"warnings": ["The joined cell has rearranged, moving an atom of F in InF₃ by 1.3 Å, and another search could end elsewhere.", "Alone, the slab of InF₃ has rearranged, moving an atom of F by 2.0 Å. Its bare levels are that slab's, and the work is measured against it.", "The calculated cell of InF₃ differs in shape from its measured one by over 5%, so the fit and the strains may not be the real crystal's.", "The method joins the film to the table's slab again only where under 0.5 J/m² of work is left, so this joined cell is the search's own, and may not be the lowest. A lower one would have a higher work, and could have another line-up and dipole.", "The comparison with measurements had each search's own bare slabs and joined cell, so it doesn't test a work that is found this way.", "The comparison with measurements had no search of the whole zone, and took every spin–orbit shift from r²SCAN, so it doesn't test how the edges of GeTe are found here."]}, "run_times": ["structure search with the learned potential PET-MAD and D3 (178 atoms): 510 s on 16 vCPUs (AMD EPYC).", "r²SCAN+rVV10 potentials and edges of a bulk crystal in our DFT code, 2 runs (2 to 8 atoms): 10 to 11 s each on 16 vCPUs (AMD EPYC).", "HSE06 band edges of a bulk crystal in our DFT code, 2 runs (2 to 8 atoms): 8 to 11 s each on 16 vCPUs (AMD EPYC, Intel Xeon).", "r²SCAN+rVV10 relaxation of a slab in our DFT code, 3 runs (66 to 178 atoms): 64 to 470 s each on 16 vCPUs (Intel Xeon).", "r²SCAN+rVV10 single point of a slab in our DFT code, 3 runs (66 to 178 atoms): 80 to 385 s each on 16 vCPUs (Intel Xeon).", "r²SCAN+rVV10 single point of the table's slab in our DFT code (112 atoms): 53 s on 16 vCPUs (AMD EPYC).", "HSE06 band edges of InF₃, at listed points and over the zone, in our DFT code (8 atoms): 15 s on 16 vCPUs (Intel Xeon).", "HSE06 band edges of GeTe, at listed points and over the zone, in our DFT code (2 atoms): 11 s on 16 vCPUs (AMD EPYC).", "HSE06 band edges of GeTe over the zone, without and with spin–orbit coupling, each started from r²SCAN, in our DFT code (2 atoms): 110 s on 16 vCPUs (Intel Xeon)."]}